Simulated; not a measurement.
{"formula": "Cs3Pb2I5Cl2", "space_group": "I4/mmm", "property": "electric field gradients and quadrupole couplings", "method": {"name": "r²SCAN+rVV10", "program": "dft", "known_error": "In our tests on 74 crystals, 83 quadrupole couplings of various elements lay typically 10% from the measured ones, and within 25% four times in five, though small ones can be far off."}, "notes": ["The gradients are for atoms at rest. Vzz is the tensor's principal value of largest size. A coupling is the size of eQVzz/h, for the isotope's tabulated quadrupole moment Q (Stone, IAEA, INDC(NDS)-0833, 2021). A site's number counts its element's sites in the structure's order.", "Spin–orbit coupling is left out, which can move the gradients at and beside Pb and I. In our tests it moved some heavy elements' by next to nothing, and Bi's in Bi₂Se₃ by over half.", "We haven't compared a gradient at Pb with measurement, so the known error doesn't cover it.", "The remaining notes are on the crystal's structure and ground state.", "Without spin–orbit coupling, the gap in r²SCAN+rVV10 of a halide of Tl or Pb is typically about 10% too narrow.", "With spin–orbit coupling a gap in r²SCAN+rVV10 is usually too narrow, so it needn't be nearer the real one than the gap without."], "values": {"sites": {"Cs1": {"Vzz_1e21_V_per_m2": 1.46, "asymmetry": 0.0, "isotope": "133Cs", "quadrupole_coupling_size_MHz": 0.121, "highest_NQR_line_MHz": 0.026}, "Cs2": {"Vzz_1e21_V_per_m2": -5.54, "asymmetry": 0.0, "isotope": "133Cs", "quadrupole_coupling_size_MHz": 0.46, "highest_NQR_line_MHz": 0.099}, "Pb": {"Vzz_1e21_V_per_m2": -3.63, "asymmetry": 0.0}, "I1": {"Vzz_1e21_V_per_m2": 24.1, "asymmetry": 0.0, "isotope": "127I", "quadrupole_coupling_size_MHz": 401, "highest_NQR_line_MHz": 120}, "I2": {"Vzz_1e21_V_per_m2": 29.0, "asymmetry": 0.14, "isotope": "127I", "quadrupole_coupling_size_MHz": 483, "highest_NQR_line_MHz": 144}, "Cl": {"Vzz_1e21_V_per_m2": 6.32, "asymmetry": 0.0, "Vzz_axis": "along c (towards a neighbouring Pb)", "isotope": "35Cl", "quadrupole_coupling_size_MHz": 12.5, "highest_NQR_line_MHz": 6.25}}}, "structure": {"cell": {"a": 6.279, "c": 29.472}, "sites": [["Cs", "2a", 0, 0, 0], ["Cs", "4e", 0, 0, 0.184], ["Pb", "4e", 0, 0, 0.3899], ["I", "2b", 0, 0, 0.5], ["I", "8g", 0, 0.5, 0.1015], ["Cl", "4e", 0, 0, 0.2966]], "relaxed_in": "r²SCAN+rVV10", "starting_structure": "a calculated one from the Alexandria database"}, "ground_state": {"method": "r²SCAN+rVV10", "program": "dft", "energy_above_hull_meV_per_atom": 82, "magnetic_order": "none"}, "notes_on_the_results": {"notes": ["By Löwdin's projections, Cl's p orbital along the axis of Vzz holds 1.73 electrons, and the two across it 1.91 each on average. These counts move charge from anions to cations, so they compare only between sites with like neighbours, and to about 0.03 electron. In our tests an imbalance of under 0.2 electron followed the gradient poorly."]}, "run_times": {"this_property": ["r²SCAN+rVV10 single point with electric field gradients (12 atoms, 72 k-points): 50 s on 4 vCPUs (Intel Xeon).", "r²SCAN+rVV10 single point (12 atoms, 72 k-points): 46 s on 4 vCPUs (Intel Xeon).", "Together these used 6.4 vCPU-minutes."]}}